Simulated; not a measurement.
{"step": "HI* → H* + I*", "face": "θ-CuAl₂(001)", "about": "Part of a network of reactions for the thermal atomic layer deposition of CuAl2 on itself. The slab was cut from the crystal at rev-vdW-DF2's lattice (a = 6.044, c = 4.870 Å), and is 7.1 Å thick, with its lowest 55% of atoms held and Al outermost. In rev-vdW-DF2 it had the lowest surface energy of 29 endings of 9 low-index faces that aren't polar, each in its smallest cell, at chemical potentials midway between those of the film's equilibria with its two neighbouring solids. In rev-vdW-DF2's tests of this slab with Cl, CO and an adatom, a finer k-mesh than the energies' moved an energy of adsorption by up to 0.07 eV (5.8%), a wider cell (where the site was the same) by 0.02 eV (1.8%), and more held layers by 0.10 eV (8.0%), where the percentages are of those energies' mean size. The film is taken to be this form of the crystal, though it may grow in another, or be amorphous.", "method": "Plane-wave PAW DFT in our DFT code. rev-vdW-DF2 made the structures and vibrations, from starts that learned potentials proposed, and r²SCAN+rVV10, optB88-vdW and RPBE are single points on those structures. optB88-vdW is close kin to rev-vdW-DF2, so their agreement shows little, and RPBE has no dispersion, so it binds large fragments too weakly. A star marks what is adsorbed. Each fragment is alone in its cell on a clean face, where a film that grows is crowded and rough. Energies are electronic, with no zero-point energy unless they say so. The slab is Al64Cu24, with its lowest 48 atoms held, in a cell of 1.46 nm² by 25 Å, with a dipole correction. Its k-mesh is 3×3 for structures and 3×3 for energies, which are extrapolated from a Gaussian smearing of 0.2 eV. Each energy had a search for lower electronic states. rev-vdW-DF2's also tested for a magnet, and the other methods have spin only where it found one. Wavenumbers are with the slab held still, so by the reduced mass the stretch of a bond to one of its atoms is too low, by up to about half where that atom is much the lighter. Reactants and products are each at their lowest found, and apart, from runs that aren't among those timed here. Free molecules and solids were relaxed in rev-vdW-DF2 too, in cells and meshes of their own, and each method has one cutoff for them and the slab. Atoms count as bonded within 1.22 times the sum of their covalent radii plus 0.1 Å, and hollows of different stacking aren't told apart.", "search": "The learned potential PET-MAD began 18 scans and 40 guesses with the bonds half made, and refined the lowest, which it also tried at 24 other places. Another learned potential climbed from 32 copies of the lowest tops. DFT tried 1 of the lowest paths, and a lower one may exist. Moves between sites and conformers are taken to be faster than the step. One calculator jumped between all these structures, which is the likely cause of any warning on its trajectory's energy.", "known_errors": ["Against 15 barriers of small molecules on Ru, Rh, Ir and NiAl, derived from measurements (three are those of functionals that match molecular beams, one of them RPBE), the mean absolute error was 0.41 eV (46% of the mean size) in rev-vdW-DF2, 0.50 (55%) in r²SCAN+rVV10, 0.35 (39%) in optB88-vdW and 0.16 (18%) in RPBE. On average rev-vdW-DF2 put the 7 from the gas 0.56 eV (77%) too low, the 5 splittings on the surface 0.29 eV (31%) too low and the 3 recombinations 0.28 eV (22%) too high. In rev-vdW-DF2, 29 differences between them of over 0.2 eV (0.87 on average) were 58% off, and 86% had the right sign. So rev-vdW-DF2 missed our pass mark (0.2 eV and 25%, with differences under 50% off and 85% right in sign). RPBE met it. Trends between faces are barely tested. No measured case had a halogen, a precursor or a large ligand, or was on Mo or a silicide.", "A random 162 steps were searched again on PET-MAD alone, about three times as hard and from another seed. In rev-vdW-DF2 its top was over 0.1 eV lower (about 14% of a typical barrier) in 24, and that much higher in 11. Only 10 of the lower ones were converged saddles that lead to the products, and those were at most 0.5 eV lower.", "As a test of the program alone, VASP made r²SCAN+rVV10 single points on the same structures for 1099 steps of smaller fragments without spin. Its barriers differed from our DFT code's by a mean 0.004 eV (0.6% of their mean size), and by at most 0.03."], "outcome": "The top is a saddle that was converged on DFT's forces, with a negative curvature along its mode. DFT relaxations from its two sides gave the structures before and after it. Those could stop at 0.05 eV/Å, so either may be a shelf and no true minimum.", "top_above_the_reactants_eV": {"rev-vdW-DF2": 0.05, "r²SCAN+rVV10": 0.03, "optB88-vdW": 0.07, "RPBE": 0.14, "range": "0.11 eV, of values near zero (0.04 eV without RPBE)"}, "top_above_the_free_molecule_eV": {"rev-vdW-DF2": -0.28, "r²SCAN+rVV10": -0.28, "optB88-vdW": -0.29, "RPBE": 0.14, "range": "0.43 eV, 174% of their mean size (0.01 eV without RPBE)", "signs": "differ, but only by RPBE's"}, "reaction_energy_eV": {"rev-vdW-DF2": -1.47, "r²SCAN+rVV10": -1.65, "optB88-vdW": -1.53, "RPBE": -1.38, "range": "0.27 eV, 18% of their mean size (0.18 eV without RPBE)", "signs": "agree"}, "rates": {"about": "By transition-state theory, at kT/h over the highest in free energy of the top and the two sides, with no tunnelling, diffusion or count of equivalent paths. Where two fragments meet, a constant is per site, and is to be multiplied by both coverages. The adsorbate's atoms vibrate harmonically on a rigid slab, with imaginary modes and those under 50 cm⁻¹ raised to that, which understates the entropy of what is loosely bound.", "°C": [200, 300, 400], "forward": {"rev-vdW-DF2_zero_point_change_to_the_top_eV": -0.07, "rev-vdW-DF2_prefactor_over_the_top_at_300_°C_per_s": "1.8e+12", "log10_rate_constant_per_s": {"rev-vdW-DF2": [12.5, 12.4, 12.4], "r²SCAN+rVV10": [12.7, 12.6, 12.6], "optB88-vdW": [12.3, 12.3, 12.3], "RPBE": [11.5, 11.7, 11.8], "range": [1.2, 0.9, 0.8], "range_without_RPBE": [0.4, 0.3, 0.3]}}, "backward": {"rev-vdW-DF2_zero_point_change_to_the_top_eV": -0.08, "rev-vdW-DF2_prefactor_over_the_top_at_300_°C_per_s": "6.1e+12", "log10_rate_constant_per_s": {"rev-vdW-DF2": [-2.6, 0.1, 2.0], "r²SCAN+rVV10": [-4.3, -1.3, 0.9], "optB88-vdW": [-3.4, -0.5, 1.5], "RPBE": [-2.6, 0.1, 2.1], "range": [1.7, 1.4, 1.2], "range_without_RPBE": [1.7, 1.4, 1.1]}}, "from_the_gas": {"about": "Of an ideal gas that is trapped at every collision, and then either leaves or takes this step, on 15 sites a nm².", "collisions_per_site_and_s_at_10_Pa": [7100.0, 6500.0, 6000.0], "log10_chance_per_collision": {"rev-vdW-DF2": [0.0, -0.1, -0.2], "r²SCAN+rVV10": [0.0, -0.1, -0.2], "optB88-vdW": [0.0, -0.1, -0.2], "RPBE": [-3.4, -3.1, -2.9], "range": [3.4, 3.0, 2.7], "range_without_RPBE": [0.0, 0.0, 0.0]}}}, "in_rev-vdW-DF2": {"apart": {"HI*": "no bond to the slab", "H*": "H to 1 Al", "I*": "I to 2 Al"}, "along_the_path": {"before": {"eV_against_the_top_on_the_structures_mesh": -0.02, "parting_I1–H2_Å": 1.68, "bonded": "no bond to the slab"}, "top": {"eV_against_the_top_on_the_structures_mesh": 0.0, "parting_I1–H2_Å": 1.79, "bonded": "no bond to the slab"}, "after": {"eV_against_the_top_on_the_structures_mesh": -0.99, "parting_I1–H2_Å": 3.2, "bonded": "I to 1 Al; H to 2 Al and 1 Cu"}}, "at_the_top": {"bonds_to_the_slab_Å": "none, and the nearest contact is 2.17 Å", "own_bonds_Å": {"I1–H2": 1.79}, "bader_charge_e": -0.3, "bader_charges_e": {"I1": -0.22, "H2": -0.08}, "work_function_eV": {"clean": 4.06, "with_it": 4.3}, "largest_move_of_a_slab_atom_Å": 0.06, "wavenumbers_cm-1": "65i 9 10 229 239 815", "structure_Å": "I1 0.00 0.00 3.02; H2 0.11 -0.08 1.24"}}, "notes": ["No barrier was sought between the gas and its adsorbed state."], "run_times": ["a search for a fragment's poses with the learned potential PET-MAD (90 atoms): 106 s on 16 vCPUs (AMD EPYC).", "a search for a step's saddles with the learned potential PET-MAD (90 atoms): 799 s on 16 vCPUs (AMD EPYC).", "rev-vdW-DF2 search for a saddle and its ends in our DFT code, with the learned potential PET-MAD choosing the steps, 2 runs (90 atoms): 859 to 929 s each on 16 vCPUs (AMD EPYC).", "rev-vdW-DF2 relaxation of a slab in our DFT code (88 atoms): 45 s on 16 vCPUs (AMD EPYC).", "rev-vdW-DF2 single point on a slab in our DFT code, with a search for lower electronic states, 3 runs (88 to 90 atoms): 29 to 272 s each on 16 vCPUs (AMD EPYC).", "r²SCAN+rVV10 single point on a slab in our DFT code, with a search for lower electronic states, 2 runs (88 to 90 atoms): 112 to 169 s each on 16 vCPUs (AMD EPYC).", "optB88-vdW single point on a slab in our DFT code, with a search for lower electronic states, 2 runs (88 to 90 atoms): 32 to 62 s each on 16 vCPUs (AMD EPYC).", "RPBE single point on a slab in our DFT code, with a search for lower electronic states, 2 runs (88 to 90 atoms): 34 to 46 s each on 16 vCPUs (AMD EPYC).", "searches for saddles and their ends with a learned potential, and not DFT (90 atoms): 8 s on one shared H100.", "rev-vdW-DF2 force constants of an adsorbate by finite differences in our DFT code (90 atoms): 348 s on 16 vCPUs (AMD EPYC)."]}